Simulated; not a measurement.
{"title": "Selective deposition: HfCl₄ [hafnium tetrachloride] on a layer of the inhibitor phenol on amorphous SiO₂ with 4.1 OH per nm²", "layer": {"each_molecule_binds_by": "phenol + OH* → C₆H₅O* + H₂O", "molecules_in_the_full_cell": 6, "molecules_per_nm2": 4.1, "note": "The layer is taken as given here, whether or not it would form and last at a process's temperature."}, "notation": "A star marks what is bound to the surface, and an inhibitor's group is written as its formula in square brackets.", "series": [{"series": "Selective deposition: HfCl₄ [hafnium tetrachloride] on a layer of phenol on each surface", "what_changes": "the surface"}, {"series": "Selective deposition: each precursor on a layer of phenol on amorphous SiO₂ with 4.1 OH per nm²", "what_changes": "the precursor"}, {"series": "Selective deposition: HfCl₄ [hafnium tetrachloride] on a layer of each inhibitor on amorphous SiO₂ with 4.1 OH per nm²", "what_changes": "the inhibitor"}], "method": {"slab": "The slab was cut from a glass that the learned potential PET-MAD-S 1.6 quenched from the melt, and that r²SCAN+rVV10 relaxed to zero stress. Its lower part is held, and the cut bonds there are capped with H or OH. That potential chose which silanols to condense, and annealed the top, and r²SCAN+rVV10 then chose among several forms. Learned potentials proposed the layer's packing. For this record DFT relaxed all but the 34 held atoms of the slab's 161 (Si₂₉C₃₆H₃₆O₆₀), in a periodic cell of 12.05 by 12.04 Å at 91° (1.45 nm²) that is 30 Å high. Those atoms and that height are the full layer's.", "dft": "Plane-wave PAW DFT in our DFT code, with a cutoff of 540 eV (around which the plane waves fade out), the Γ point alone, Gaussian smearing of 0.01 eV and a dipole correction. Each gas is one molecule in a box, at the same cutoff. Structures were converged on r²SCAN+rVV10's own forces, to 0.05 eV/Å, or at worst 0.1, unless a doubt says otherwise, by our optimiser, in which a learned potential only chooses the next point. Each energy is then a single point with a search for lower electronic states, magnetic ones included. The values in HSE06-D3(BJ), optB88-vdW, rev-vdW-DF2 and ωB97M-V are such single points on r²SCAN+rVV10's structures, and not those methods' own minima or saddles. VASP 6.6.1 repeated r²SCAN+rVV10's single points, with its own PAW datasets and a cutoff of 600 eV.", "search": "The structures were proposed by the potential PET-MAD (PET-MAD-S 1.6, learned from r²SCAN without spin), with D3(BJ) added. For binding, the whole precursor was dropped on the layer from up to 32 starts, and the lowest were briefly annealed with the layer. A reaction's own start counts as bound too, unless the potential's way in to it has a hump that would hinder it. A lower start behind such a hump is noted, or listed as a reaction if it binds by over 1.8 eV. Each search's energies count from the lowest, in DFT, of a few forms of the layer alone, among them any lower one that it had itself made. These reactions were searched, unless a note says otherwise: the sort that is fastest on the clean face and up to two others, at the roomiest places that the layer leaves, and the likeliest of a few sorts of attack on the inhibitor. For each, the precursor was lowered into the layer from up to 32 starts, held with its bonds half made, and annealed. The lowest structures were climbed to saddles, or scanned along those bonds. Where the top was low, the precursor was also drawn back out by stages, to look for a higher point on its way in. DFT then converged the best path's top and its products, but didn't follow the path between them. A saddle has a negative curvature in DFT along the reacting bonds, and may have soft unstable motions besides. Where none was reached, the top is a structure that springs held, without the springs' energy, which can lie above or below the true saddle. Where the way in has a top too, the values are for the one whose free energy at 500 K is estimated to be higher, and each rate takes whichever is higher by its own method and temperature. A second learned potential also annealed some of the best structures, and its structure is used where DFT found that clearly lower. A lower pose or path, or another reaction altogether, may exist.", "states": "All of these are r²SCAN+rVV10's, unless a key names another method. An atom's number is its place in the cell, and a bonded neighbour is any atom within about 1.3 times the sum of the covalent radii, which at a saddle can be a mere contact. Energies count from the surface before the step, with any arriving gas far away. A slab's gap and edges are those of the whole thin slab at its k-points, surface states and underside included, so they aren't the material's own. The dipole is the whole cell's, and is positive where its positive end is on top. The room above a site is the mean distance to the inhibitors' nearest heavy atom from points 1.5, 3 and 4.5 Å above it, each counted up to 6 Å. Positions are those of the precursor and the atoms that hold it, with the vacuum along +z.", "rates": "Rates are by transition-state theory, from each named method's energies on r²SCAN+rVV10's structures, with a value for each temperature. The spread is the range of the methods' logarithms. rev-vdW-DF2 and optB88-vdW are close kin, so their agreement shows little. Gases are ideal, with their translation, rigid rotation, symmetry number and spin. Calculated vibrations are r²SCAN+rVV10's harmonic ones, of the whole molecule and of the surface's light atoms that it engages. A small imaginary one counts as real, and any under 50 cm⁻¹ is raised to that. Vibrations from the clean face are r²SCAN+rVV10's harmonic ones for the same sort of state without the inhibitor, so they leave out any entropy that crowding takes. Estimated vibrations come from a rule of ours, which turns a gas's rigid motions into soft vibrations and is fitted to calculated ones, so their prefactors are only typical ones. On 919 calculated states, most of them outside that fit, it misses the free energy's thermal part by 12% on average (about 13-fold in a rate at 280 °C), and by far more with bulky ligands, so it's shifted to match a like calculated state where there is one. Every site is taken to cover 0.2 nm², to match the calculated one, to ignore its neighbours and to trap each molecule that strikes it while it's empty. Desorption follows from that by detailed balance. “At once” marks a constant over kT/h, about 10¹³ s⁻¹, where this theory fails and no spread is given. A reaction's rate is how fast an unreacted site is converted for good, if that were its only reaction. A product can fall back until its by-product leaves, or until a further step uses it up, which is assumed to take a second. Only the time that a site spends unreacted is counted, so a rate can exceed that step's. The rate includes the wait for a molecule, so it can't exceed the collisions, and methods that all reach that limit may still differ on the barrier. Tunnelling, other conformers and a weakly bound molecule's free gliding are left out, so the spread isn't the whole error. These are single steps on an ideal face, and not rates of growth."}, "known_errors": ["This method's transition states missed our check against measurements: r²SCAN+rVV10 put 18 of 19, mostly of small molecules on silicon and metals, lower against the gas than experiments do, and was off by 0.38 eV on average (76% of their mean size, or 3.7 decades in a rate at 250 °C), and rev-vdW-DF2 by 0.30 eV (59%). A second check judged r²SCAN+rVV10's mean errors by pass marks that we fixed beforehand. Its measurements are mostly of small molecules, and its desorptions mostly of weakly bound ones, near 200 K. The 55 free-energy barriers to desorption from metals were 22% off, mostly too high, which passes, but is no better than guessing one value for all (rev-vdW-DF2 was 30% off, mostly too low, and misses). Without Au and Ag r²SCAN+rVV10's error is 32%, which would miss. The 31 on bare oxides and graphite were 18% off, which passes (rev-vdW-DF2 was 29% off, and misses). The 20 prefactors of desorption were 1.5 decades off, mostly too high, which only just passes, but is no better than guessing one value for all. The 16 free-energy barriers to a first reaction on metals were 26% off, mostly too low, which misses (rev-vdW-DF2 was 26% off, mostly too low, and misses). The 14 free-energy barriers to a layer's decomposition on metals were 51% off, mostly too high, which misses, and is no better than guessing one value for all (rev-vdW-DF2 was 50% off, and misses). The worst was four times too high, in a perfect layer that left its fragments no free site, and 3 more layers gave no value. The 10 chances that a precursor reacts at a collision were 4.2 decades off, too high in 8, which misses, and is no better than guessing one value for all (rev-vdW-DF2 was 4.0 decades off, too high in 8, and misses). About half of those references are our estimates from the dose that saturates a face, whereas the calculation is for its best site. The 12 chances that H₂ or CH₄ reacts at a collision with a metal were 1.6 decades off, too high in 12, which passes (rev-vdW-DF2 was 1.0 decades off, too high in 10, and passes). The 43 full layers' densities were 27% off, which misses. On metals the outcome was right for 42 of 43 molecules that react on heating, and 18 of 27 that leave whole, which misses. Another 5 of its slowest cases hadn't ended. No rate was checked for a precursor of Mo, Ru or Hf, on a native oxide, or for any precursor on a layer.", "The layer is one packing in a small periodic cell, on an ideal slab, and a missing molecule repeats in every cell. A real layer has a range of gaps, and boundaries and dirt, and can spread aside to make room. A co-reactant can also change it, as by hydrolysing a silane's remaining ligands. So these numbers don't say whether a real film grows. No barrier in a layer has been checked against a measurement.", "Forty cases on layers were searched again, from another seed and with twice the effort. In r²SCAN+rVV10, 76 bound states moved by 0.06 eV on average (5% of the binding), and three were lower by 0.2 to 0.9 eV. 126 reactions' tops moved by 0.15 eV (13% of their mean distance from the gas's level): 12 were lower by 0.2 to 1.3 eV, and 14 higher by 0.2 to 1.0. So the fastest rate at 250 °C moved over a hundredfold on 17 of 75 faces. Both searches share their potentials and their rules for sites, and can miss the same path.", "Outside the rates, energies are electronic ones, extrapolated to no smearing, with no zero-point, thermal or entropy terms and no spin–orbit coupling. They hold for this slab and coverage, and the slab's size wasn't varied for this case.", "These are calculated steps on ideal slabs, and no forecast of whether or where a film grows, even where the methods agree. A rule that we built on such steps called 22 of 50 published cases of selective deposition rightly (44%), where always saying “no selectivity” gets 25.", "The SiO₂ slab isn't in its lowest form. The values here count from the slab as it was prepared, unless they say otherwise."], "doubts": ["This is one patch of 1.5 nm² of one glass, whose sites differ from each other and from other patches'. It has strained small rings, and hollows about 5 Å deep."], "on_the_full_layer": {"the_layer_alone": {"room_above_the_roomiest_site_Å": 3.0, "gap_eV": {"r²SCAN+rVV10": 4.21, "HSE06-D3(BJ)": 4.86}, "band_edges_from_the_vacuum_eV": {"r²SCAN+rVV10": {"highest_filled": -5.48, "lowest_empty": -1.27}, "HSE06-D3(BJ)": {"highest_filled": -5.88, "lowest_empty": -1.02}}, "dipole_e_Å": -0.05}, "binding": {"value": {"quantity": "adsorption energy of the whole precursor, which is negative where it binds", "eV": {"r²SCAN+rVV10": -0.55, "HSE06-D3(BJ)": -0.68, "optB88-vdW": -0.71, "rev-vdW-DF2": -0.46, "ωB97M-V": -0.64, "r²SCAN+rVV10 in VASP": -0.56}, "agreement": "The slab's 5 methods with dispersion agree on the sign, and span 0.25 eV, or 45% of r²SCAN+rVV10's value."}, "held_by": "no bond or hydrogen bond, going by distances", "shortest_distances_Å": {"its Cl to an inhibitor's H": 2.84}, "height_of_its_Hf_above_the_undisturbed_layer's_highest_heavy_atom_Å": 0.3, "bader_charge_of_the_bound_molecule_e": -0.01}, "reactions": [{"sort": "an attack at the O that anchors the inhibitor, with a ligand going to the face's Si", "equation": "[C₆H₅O]* + HfCl₄ → Cl* + [C₆H₅O]HfCl₃", "outcome": "DFT converged a saddle, which in the learned potential leads from the whole precursor to the products. On the way in between the inhibitors, the potential found no hump that lay above both its own top of the reaction and a level 1.1 eV under the gas.", "values": [{"quantity": "energy of the saddle, from the layer and the gas apart", "eV": {"r²SCAN+rVV10": 1.78, "HSE06-D3(BJ)": 1.84, "optB88-vdW": 1.76, "rev-vdW-DF2": 2.02, "ωB97M-V": 1.52, "r²SCAN+rVV10 in VASP": 1.76}, "agreement": "The slab's 5 methods with dispersion agree on the sign, and span 0.50 eV, or 28% of r²SCAN+rVV10's value."}, {"quantity": "barrier, from the bound precursor to the saddle", "eV": {"r²SCAN+rVV10": 2.33, "HSE06-D3(BJ)": 2.53, "optB88-vdW": 2.46, "rev-vdW-DF2": 2.48, "ωB97M-V": 2.16, "r²SCAN+rVV10 in VASP": 2.32}, "agreement": "The slab's 5 methods with dispersion span 0.37 eV, or 16% of r²SCAN+rVV10's value."}, {"quantity": "reaction energy with all the products on the surface, from the layer and the gas apart", "eV": {"r²SCAN+rVV10": 0.15, "HSE06-D3(BJ)": -0.01, "optB88-vdW": -0.03, "rev-vdW-DF2": 0.15, "ωB97M-V": 0.06, "r²SCAN+rVV10 in VASP": 0.13}, "agreement": "The slab's 5 methods with dispersion lie on both sides of zero, and span 0.18 eV, or 120% of r²SCAN+rVV10's value."}, {"quantity": "reaction energy with its last product in the gas, from the layer and the gas apart", "eV": {"r²SCAN+rVV10": 0.73, "HSE06-D3(BJ)": 0.72, "optB88-vdW": 0.82, "rev-vdW-DF2": 0.65, "ωB97M-V": 0.79, "r²SCAN+rVV10 in VASP": 0.73}, "agreement": "The slab's 5 methods with dispersion agree on the sign, and span 0.17 eV, or 23% of r²SCAN+rVV10's value."}], "states": [{"state": "the reaction's top", "energy_eV": 1.78, "lengths_Å": {"Hf162–O138": 2.32, "Cl163–Si74": 2.47, "Hf162–Cl163": 2.5, "O138–Si74": 1.8}, "height_of_its_Hf_above_the_undisturbed_layer's_highest_heavy_atom_Å": -1.4, "bonded_neighbours_Å": {"Si74": "O77 1.61, O78 1.65, O63 1.68, O138 1.80, Cl163 2.47", "O138": "C139 1.40, Si74 1.80, Hf162 2.32", "Hf162": "O138 2.32, Cl164 2.34, Cl166 2.35, Cl165 2.36, Cl163 2.50, C139 2.72, C140 2.76", "Cl163": "Si74 2.47, Hf162 2.50"}, "bader_charges_e": {"Si74": 3.3, "O138": -1.39, "Hf162": 2.45, "Cl163": -0.68}, "gap_eV": {"r²SCAN+rVV10": 2.99, "HSE06-D3(BJ)": 3.75}, "dipole_e_Å": -0.2}, {"state": "the products on the surface", "energy_eV": 0.15, "lengths_Å": {"Hf162–O138": 1.88, "Cl163–Si74": 2.01, "Hf162–Cl163": 4.08, "O138–Si74": 5.23}, "height_of_its_Hf_above_the_undisturbed_layer's_highest_heavy_atom_Å": 0.6, "bonded_neighbours_Å": {"Si74": "O77 1.61, O78 1.63, O63 1.64, Cl163 2.01", "O138": "C139 1.36, Hf162 1.88", "Hf162": "O138 1.88, Cl166 2.31, Cl165 2.32, Cl164 2.33", "Cl163": "Si74 2.01"}, "bader_charges_e": {"Si74": 3.29, "O138": -1.25, "Hf162": 2.46, "Cl163": -0.78}, "gap_eV": {"r²SCAN+rVV10": 3.68, "HSE06-D3(BJ)": 4.42}, "dipole_e_Å": -0.32}, {"state": "the surface without what leaves", "energy_eV": 0.73, "lengths_Å": {"Cl163–Si74": 2.02}, "bonded_neighbours_Å": {"Si74": "O77 1.61, O78 1.63, O63 1.64, Cl163 2.02", "Cl163": "Si74 2.02"}, "bader_charges_e": {"Si74": 3.29, "Cl163": -0.77}, "gap_eV": {"r²SCAN+rVV10": 4.31, "HSE06-D3(BJ)": 4.97}, "dipole_e_Å": -0.09}], "positions_Å": {"the reaction's top": "O63 7.04 2.70 13.66; Si74 7.23 1.83 15.07; O77 6.14 0.63 15.01; O78 8.66 1.03 14.84; O138 7.51 1.95 16.85; C139 7.61 0.82 17.67; C140 6.41 0.25 18.07; Hf162 6.10 2.97 18.38; Cl163 5.45 3.27 15.99; Cl164 3.99 2.12 18.93; Cl165 7.11 2.52 20.47; Cl166 5.42 5.14 19.00"}}], "not_searched": ["The layer leaves no site for exchange of its Cl with the face's O–H."], "rates": {"celsius": [150, 250, 350], "gas_pressure_Pa": 10, "log10_collisions_with_a_site_per_second": [4.2, 4.1, 4.1], "the_whole_molecule": {"vibrations": "estimated", "entropy_of_adsorption_J_per_mol_K_at_250_C_and_1_bar": -164, "desorption": {"log10_prefactor_per_second_at_250_C": 16.5, "arrhenius_activation_energy_eV_at_250_C": {"r²SCAN+rVV10": 0.44, "optB88-vdW": 0.6, "HSE06-D3(BJ)": 0.57, "ωB97M-V": 0.53}, "log10_rate_constant_per_second": {"r²SCAN+rVV10": [11.3, 12.3, 12.9], "rev-vdW-DF2": [12.3, "at once", "at once"], "optB88-vdW": [9.3, 10.7, 11.6], "HSE06-D3(BJ)": [9.7, 11.0, 11.8], "ωB97M-V": [10.2, 11.4, 12.2], "spread": [3.0, null, null]}}, "log10_share_of_sites_taken_if_it_did_not_react": {"r²SCAN+rVV10": [-7.1, -8.2, -8.9], "rev-vdW-DF2": [-8.1, -9.0, -9.5], "optB88-vdW": [-5.2, -6.6, -7.6], "HSE06-D3(BJ)": [-5.5, -6.9, -7.8], "ωB97M-V": [-6.0, -7.3, -8.1], "spread": [2.9, 2.4, 1.9]}}, "reactions": [{"equation": "[C₆H₅O]* + HfCl₄ → Cl* + [C₆H₅O]HfCl₃, where the inhibitor's group is in square brackets", "vibrations": "estimated", "over_its_transition_state_from_the_bound_molecule": {"log10_prefactor_per_second_at_250_C": 11.6, "arrhenius_activation_energy_eV_at_250_C": {"r²SCAN+rVV10": 2.25, "rev-vdW-DF2": 2.41, "optB88-vdW": 2.39, "HSE06-D3(BJ)": 2.45, "ωB97M-V": 2.09}, "log10_rate_constant_per_second": {"r²SCAN+rVV10": [-15.3, -10.1, -6.6], "rev-vdW-DF2": [-17.1, -11.6, -7.9], "optB88-vdW": [-16.9, -11.4, -7.7], "HSE06-D3(BJ)": [-17.6, -12.0, -8.2], "ωB97M-V": [-13.2, -8.5, -5.3], "spread": [4.4, 3.5, 2.9]}}, "log10_reverse_rate_constant_per_second": {"r²SCAN+rVV10": [-6.8, -3.0, -0.4], "rev-vdW-DF2": [-9.6, -5.3, -2.3], "optB88-vdW": [-8.7, -4.6, -1.7], "HSE06-D3(BJ)": [-9.4, -5.1, -2.2], "ωB97M-V": [-4.7, -1.3, 1.0], "spread": [4.9, 4.0, 3.3]}, "desorption_of_its_by_product": {"log10_rate_constant_per_second": {"r²SCAN+rVV10": [12.5, "at once", "at once"], "rev-vdW-DF2": ["at once", "at once", "at once"], "optB88-vdW": [9.3, 11.3, 12.6], "HSE06-D3(BJ)": [10.7, 12.4, "at once"], "ωB97M-V": [10.8, 12.5, "at once"]}}, "log10_chance_that_a_colliding_molecule_reacts_before_it_leaves": {"r²SCAN+rVV10": [-26.5, -22.4, -19.6], "rev-vdW-DF2": [-29.3, -24.7, -21.5], "optB88-vdW": [-26.2, -22.2, -19.4], "HSE06-D3(BJ)": [-27.3, -23.0, -20.1], "ωB97M-V": [-23.4, -19.9, -17.5], "spread": [5.9, 4.8, 4.0]}, "log10_rate_per_site_per_second": {"r²SCAN+rVV10": [-22.4, -18.3, -15.5], "rev-vdW-DF2": [-25.2, -20.6, -17.4], "optB88-vdW": [-22.1, -18.1, -15.3], "HSE06-D3(BJ)": [-23.1, -18.9, -16.0], "ωB97M-V": [-19.2, -15.8, -13.4], "spread": [6.0, 4.8, 4.0]}}]}}, "on_the_layer_with_one_molecule_missing": {"the_layer_alone": {"room_above_the_roomiest_site_Å": 3.2, "gap_eV": {"r²SCAN+rVV10": 4.45, "HSE06-D3(BJ)": 5.13}, "band_edges_from_the_vacuum_eV": {"r²SCAN+rVV10": {"highest_filled": -5.69, "lowest_empty": -1.24}, "HSE06-D3(BJ)": {"highest_filled": -6.12, "lowest_empty": -0.99}}, "dipole_e_Å": -0.01}, "binding": {"value": {"quantity": "adsorption energy of the whole precursor, which is negative where it binds", "eV": {"r²SCAN+rVV10": -0.63, "HSE06-D3(BJ)": -0.72, "optB88-vdW": -0.75, "rev-vdW-DF2": -0.53, "ωB97M-V": -0.7, "r²SCAN+rVV10 in VASP": -0.64}, "agreement": "The slab's 5 methods with dispersion agree on the sign, and span 0.22 eV, or 35% of r²SCAN+rVV10's value."}, "held_by": "no bond or hydrogen bond, going by distances", "shortest_distances_Å": {"its Hf to an inhibitor's C": 3.69}, "height_of_its_Hf_above_the_undisturbed_layer's_highest_heavy_atom_Å": -0.1, "bader_charge_of_the_bound_molecule_e": -0.03}, "reactions": [{"sort": "exchange of its Cl with the face's O–H", "equation": "O–H* + HfCl₄ → O–HfCl₃* + HCl"}, {"sort": "an attack at the O that anchors the inhibitor, with a ligand going to the face's Si", "equation": "[C₆H₅O]* + HfCl₄ → Cl* + [C₆H₅O]HfCl₃", "outcome": "DFT converged a saddle, which in the learned potential leads from the whole precursor to the products. On the way in between the inhibitors, the potential found no hump that lay above both its own top of the reaction and a level 1.1 eV under the gas.", "doubts": ["Some of these results are doubtful; see the notes after them."], "values": [{"quantity": "energy of the saddle, from the layer and the gas apart", "eV": {"r²SCAN+rVV10": 0.7, "HSE06-D3(BJ)": 0.73, "optB88-vdW": 0.61, "rev-vdW-DF2": 0.85, "ωB97M-V": 0.58, "r²SCAN+rVV10 in VASP": 0.68}, "agreement": "The slab's 5 methods with dispersion agree on the sign, and span 0.27 eV, or 39% of r²SCAN+rVV10's value."}, {"quantity": "barrier, from the bound precursor to the saddle", "eV": {"r²SCAN+rVV10": 1.33, "HSE06-D3(BJ)": 1.45, "optB88-vdW": 1.36, "rev-vdW-DF2": 1.38, "ωB97M-V": 1.27, "r²SCAN+rVV10 in VASP": 1.32}, "agreement": "The slab's 5 methods with dispersion span 0.18 eV, or 14% of r²SCAN+rVV10's value."}, {"quantity": "reaction energy with all the products on the surface, from the layer and the gas apart", "eV": {"r²SCAN+rVV10": -0.14, "HSE06-D3(BJ)": -0.26, "optB88-vdW": -0.28, "rev-vdW-DF2": -0.07, "ωB97M-V": -0.23, "r²SCAN+rVV10 in VASP": -0.15}, "agreement": "The slab's 5 methods with dispersion agree on the sign, and span 0.21 eV, or 150% of r²SCAN+rVV10's value."}, {"quantity": "reaction energy with its last product in the gas, from the layer and the gas apart", "eV": {"r²SCAN+rVV10": 0.64, "HSE06-D3(BJ)": 0.68, "optB88-vdW": 0.76, "rev-vdW-DF2": 0.6, "ωB97M-V": 0.69, "r²SCAN+rVV10 in VASP": 0.65}, "agreement": "The slab's 5 methods with dispersion agree on the sign, and span 0.16 eV, or 25% of r²SCAN+rVV10's value."}], "states": [{"state": "the reaction's top", "energy_eV": 0.7, "lengths_Å": {"Hf152–O104": 2.06, "Cl153–Si79": 2.19, "Hf152–Cl153": 2.66, "O104–Si79": 2.13}, "height_of_its_Hf_above_the_undisturbed_layer's_highest_heavy_atom_Å": -1.7, "bonded_neighbours_Å": {"Si79": "O70 1.61, O80 1.64, O68 1.70, O104 2.13, Cl153 2.19", "O104": "C105 1.40, Hf152 2.06, Si79 2.13", "Hf152": "O104 2.06, Cl155 2.31, Cl154 2.33, Cl156 2.34, Cl153 2.66, C105 2.76", "Cl153": "Si79 2.19, Hf152 2.66"}, "bader_charges_e": {"Si79": 3.26, "O104": -1.29, "Hf152": 2.45, "Cl153": -0.73}, "gap_eV": {"r²SCAN+rVV10": 3.52, "HSE06-D3(BJ)": 4.29}, "dipole_e_Å": -0.34}, {"state": "the products on the surface", "energy_eV": -0.14, "lengths_Å": {"Hf152–O104": 1.88, "Cl153–Si79": 2.04, "Hf152–Cl153": 3.72, "O104–Si79": 4.89}, "height_of_its_Hf_above_the_undisturbed_layer's_highest_heavy_atom_Å": -0.3, "bonded_neighbours_Å": {"Si79": "O70 1.60, O80 1.63, O68 1.64, Cl153 2.04", "O104": "C105 1.36, Hf152 1.88", "Hf152": "O104 1.88, Cl155 2.32, Cl156 2.33, Cl154 2.33", "Cl153": "Si79 2.04"}, "bader_charges_e": {"Si79": 3.28, "O104": -1.24, "Hf152": 2.46, "Cl153": -0.78}, "gap_eV": {"r²SCAN+rVV10": 3.76, "HSE06-D3(BJ)": 4.52}, "dipole_e_Å": -0.47}, {"state": "the surface without what leaves", "energy_eV": 0.64, "lengths_Å": {"Cl153–Si79": 2.03}, "bonded_neighbours_Å": {"Si79": "O70 1.60, O80 1.64, O68 1.65, Cl153 2.03", "Cl153": "Si79 2.03"}, "bader_charges_e": {"Si79": 3.28, "Cl153": -0.78}, "gap_eV": {"r²SCAN+rVV10": 4.17, "HSE06-D3(BJ)": 4.83}, "dipole_e_Å": -0.36}], "notes_on_the_results": {"doubts": ["Its saddle is so flat that the precursor's and the reacting atoms' vibrations show no unstable mode, so it may be only a shoulder."]}}], "rates": {"celsius": [150, 250, 350], "gas_pressure_Pa": 10, "log10_collisions_with_a_site_per_second": [4.2, 4.1, 4.1], "the_whole_molecule": {"vibrations": "estimated", "entropy_of_adsorption_J_per_mol_K_at_250_C_and_1_bar": -164, "desorption": {"log10_prefactor_per_second_at_250_C": 16.5, "arrhenius_activation_energy_eV_at_250_C": {"r²SCAN+rVV10": 0.52, "rev-vdW-DF2": 0.41, "optB88-vdW": 0.64, "HSE06-D3(BJ)": 0.61, "ωB97M-V": 0.58}, "log10_rate_constant_per_second": {"r²SCAN+rVV10": [10.3, 11.5, 12.3], "rev-vdW-DF2": [11.5, 12.5, "at once"], "optB88-vdW": [8.8, 10.3, 11.3], "HSE06-D3(BJ)": [9.2, 10.6, 11.6], "ωB97M-V": [9.5, 10.9, 11.8], "spread": [2.7, 2.2, null]}}, "log10_share_of_sites_taken_if_it_did_not_react": {"r²SCAN+rVV10": [-6.1, -7.4, -8.2], "rev-vdW-DF2": [-7.4, -8.4, -9.1], "optB88-vdW": [-4.7, -6.2, -7.2], "HSE06-D3(BJ)": [-5.1, -6.5, -7.5], "ωB97M-V": [-5.4, -6.8, -7.7], "spread": [2.7, 2.2, 1.9]}}, "reactions": [{"equation": "O–H* + HfCl₄ → O–HfCl₃* + HCl"}, {"equation": "[C₆H₅O]* + HfCl₄ → Cl* + [C₆H₅O]HfCl₃, where the inhibitor's group is in square brackets", "vibrations": "estimated", "over_its_transition_state_from_the_bound_molecule": {"log10_prefactor_per_second_at_250_C": 11.4, "log10_rate_constant_per_second": {"r²SCAN+rVV10": [-3.4, -0.6, 1.3], "rev-vdW-DF2": [-4.0, -1.1, 0.9], "optB88-vdW": [-3.8, -0.9, 1.1], "HSE06-D3(BJ)": [-4.9, -1.8, 0.3], "ωB97M-V": [-2.7, 0.0, 1.8], "spread": [2.2, 1.8, 1.5]}}, "log10_rate_per_site_per_second_if_it_were_the_only_reaction": {"r²SCAN+rVV10": [-9.6, -8.0, -6.9], "rev-vdW-DF2": [-11.4, -9.5, -8.1], "optB88-vdW": [-8.5, -7.1, -6.1], "HSE06-D3(BJ)": [-10.0, -8.3, -7.1], "ωB97M-V": [-8.1, -6.8, -5.9], "spread": [3.3, 2.7, 2.2]}}]}}, "run_times": ["annealing of the layer with the learned potential PET-MAD and D3(BJ), 2 runs (151 to 161 atoms): 545 to 603 s each on 16 vCPUs (AMD EPYC).", "search for the precursor's poses on the layer with the learned potential PET-MAD and D3(BJ), 2 runs (156 to 166 atoms): 565 to 604 s each on 16 vCPUs (Intel Xeon).", "search for the precursor's reaction in the layer with the learned potential PET-MAD and D3(BJ), 3 runs (156 to 166 atoms): 2,153 to 2,732 s each on 16 vCPUs (Intel Xeon).", "r²SCAN+rVV10 relaxation of a molecule in our DFT code, with the learned potential PET-MAD choosing the steps, 4 runs (2 to 16 atoms): 15 to 54 s each on 8 vCPUs (AMD EPYC).", "r²SCAN+rVV10 single point of a molecule in our DFT code, with a search for lower electronic states, 4 runs (2 to 16 atoms): 16 to 88 s each on 8 vCPUs (AMD EPYC).", "r²SCAN+rVV10 relaxation in our DFT code, with the learned potential PET-MAD choosing the steps, 16 runs (140 to 166 atoms): 56 to 362 s each on 16 vCPUs (AMD EPYC, Intel Xeon).", "anneals by molecular dynamics, and relaxations with a learned potential, and not DFT, 5 runs (156 to 166 atoms): 49 to 143 s each on one shared H100.", "r²SCAN+rVV10 single point in our DFT code, with a search for lower electronic states, 13 runs (140 to 166 atoms): 150 to 336 s each on 16 vCPUs (AMD EPYC, Intel Xeon).", "r²SCAN+rVV10 search for a saddle in our DFT code, with the learned potential PET-MAD choosing the steps, 6 runs (156 to 166 atoms): 180 to 607 s each on 16 vCPUs (Intel Xeon).", "rev-vdW-DF2 single point in our DFT code, with a search for lower electronic states, 2 runs (151 to 161 atoms): 45 to 54 s each on 16 vCPUs (AMD EPYC).", "optB88-vdW single point in our DFT code, with a search for lower electronic states, 2 runs (151 to 161 atoms): 121 to 272 s each on 16 vCPUs (Intel Xeon).", "HSE06-D3(BJ) single point in our DFT code, with a search for lower electronic states, 2 runs (151 to 161 atoms): 329 to 382 s each on 16 vCPUs (Intel Xeon).", "ωB97M-V single point in our DFT code, with a search for lower electronic states, 2 runs (151 to 161 atoms): 750 to 773 s each on 16 vCPUs (AMD EPYC).", "rev-vdW-DF2 single point of a molecule in our DFT code, with a search for lower electronic states, 4 runs (2 to 16 atoms): 15 to 42 s each on 8 vCPUs (AMD EPYC).", "optB88-vdW single point of a molecule in our DFT code, with a search for lower electronic states, 4 runs (2 to 16 atoms): 11 to 42 s each on 8 vCPUs (AMD EPYC).", "HSE06-D3(BJ) single point of a molecule in our DFT code, with a search for lower electronic states, 2 runs (2 to 5 atoms): 14 to 31 s each on 8 vCPUs (AMD EPYC).", "ωB97M-V single point of a molecule in our DFT code, with a search for lower electronic states, 2 runs (2 to 5 atoms): 35 to 54 s each on 8 vCPUs (AMD EPYC).", "HSE06-D3(BJ) single point of a molecule in our DFT code, with a search for lower electronic states, 2 runs (16 atoms): 49 to 51 s each on 16 vCPUs (AMD EPYC).", "ωB97M-V single point of a molecule in our DFT code, with a search for lower electronic states, 2 runs (16 atoms): 127 to 353 s each on 16 vCPUs (AMD EPYC, Intel Xeon).", "rev-vdW-DF2 single points on 4 structures in our DFT code, with a search for lower electronic states (166 atoms): 417 s on 16 vCPUs (Intel Xeon).", "optB88-vdW single points on 4 structures in our DFT code, with a search for lower electronic states (166 atoms): 257 s on 16 vCPUs (AMD EPYC).", "HSE06-D3(BJ) single points on 4 structures in our DFT code, with a search for lower electronic states (166 atoms): 2,141 s on 16 vCPUs (Intel Xeon).", "ωB97M-V single points on 4 structures in our DFT code, with a search for lower electronic states (166 atoms): 6,611 s on 16 vCPUs (Intel Xeon).", "rev-vdW-DF2 single points on 7 structures in our DFT code, with a search for lower electronic states (156 atoms): 1,302 s on 16 vCPUs (Intel Xeon).", "optB88-vdW single points on 7 structures in our DFT code, with a search for lower electronic states (156 atoms): 798 s on 16 vCPUs (Intel Xeon).", "HSE06-D3(BJ) single points on 7 structures in our DFT code, with a search for lower electronic states (156 atoms): 5,770 s on 16 vCPUs (Intel Xeon).", "a run of our DFT code that needed more memory (156 atoms): 3,696 s on 16 vCPUs (AMD EPYC).", "ωB97M-V single points on 7 structures in our DFT code, with a search for lower electronic states (156 atoms): 6,130 s on 32 vCPUs (AMD EPYC).", "r²SCAN+rVV10 force constants by finite differences in our DFT code, 4 runs (151 to 156 atoms): 445 to 1,433 s each on 16 vCPUs (AMD EPYC, Intel Xeon).", "r²SCAN+rVV10 force constants by finite differences in our DFT code (5 atoms): 127 s on 8 vCPUs (AMD EPYC)."]}